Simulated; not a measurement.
{"formula": "KTbMo2O8", "space_group": "Pbcn", "property": "elastic stiffness", "method": {"name": "r²SCAN, from the stresses under strains of about 1% with the atoms relaxed, at 0 K", "program": "our DFT code", "known_error": "In our tests of r²SCAN on semiconductors and insulators without moments, the bulk modulus was typically 6% from the measured one (167 crystals), and the shear modulus 4%, mostly too high (57)."}, "notes": ["The constants are the independent ones, in Voigt's notation, with x along a and y in the plane of a and b.", "The first three moduli are a polycrystal's, as Hill's means of Reuss's and Voigt's bounds, and they give the sound speeds and the Debye temperature. The hydrostatic bulk modulus is a single crystal's, in the limit of zero pressure. The minimum conductivity is Cahill's estimate of what vibrations alone would carry in the same solid fully disordered, at high temperature, and isn't the crystal's.", "An elastically stable crystal can still have unstable vibrations.", "With 4f held in the core, any softening from those electrons' order or their response to a strain is left out. In our tests on 19 such crystals of trivalent lanthanides, eight of them elements, the bulk modulus was typically 4% from the measured one.", "The remaining notes are on the crystal's structure and ground state.", "Tb is calculated as trivalent, with its 4f electrons held in the core, so their moment and levels are left out. Its PAW file is pslibrary's, regenerated with an added f projector that was set by agreement with VASP.", "Tb's filled 4f level can really lie above the anions' bands, and narrow the gap greatly.", "The gap in r²SCAN is usually too narrow, unless a real 4f level lies inside it."], "structure": {"cell": {"a": 5.081, "b": 18.442, "c": 7.965}, "sites": [["K", "4c", 0, 0.227, 0.25], ["Tb", "4c", 0, 0.9953, 0.25], ["Mo", "8d", 0.02, 0.3986, 0.512], ["O", "8d", 0.1078, 0.3122, 0.9816], ["O", "8d", 0.2298, 0.4013, 0.3353], ["O", "8d", 0.24, 0.4065, 0.6862], ["O", "8d", 0.2497, 0.465, 0.0028]], "relaxed_in": "r²SCAN", "starting_structure": "a measured one from the Crystallography Open Database"}, "values": {"bulk_modulus_GPa": 35.2, "shear_modulus_GPa": 18.5, "young_modulus_GPa": 47.3, "poisson_ratio": 0.28, "elastically_stable": true, "elastic_constants_GPa": {"C11": 105, "C12": 20.9, "C13": 29.7, "C22": 32.3, "C23": 24.3, "C33": 73.6, "C44": 17.7, "C55": 27.2, "C66": 12.1}, "density_g_per_cm3": 4.61, "hydrostatic_bulk_modulus_GPa": 30.3, "bulk_modulus_bounds_GPa": [30.3, 40.1], "shear_modulus_bounds_GPa": [16.6, 20.5], "universal_anisotropy_index": 1.5, "bulk_over_shear_modulus": 1.9, "young_moduli_along_x_y_z_GPa": [88.1, 23.0, 53.2], "linear_compressibilities_along_x_y_z_per_TPa": [3.29, 26.1, 3.65], "longitudinal_sound_speed_km_per_s": 3.61, "transverse_sound_speed_km_per_s": 2.01, "mean_sound_speed_km_per_s": 2.23, "debye_temperature_K": 266, "minimum_lattice_thermal_conductivity_W_per_m_K": 0.68}, "ground_state": {"method": "r²SCAN", "program": "our DFT code", "energy_above_hull_meV_per_atom": 0, "magnetic_order_without_4f_moments": "none"}, "run_times": {"this_property": ["Our DFT code, r²SCAN relaxation in a fixed cell for the elastic constants, 7 runs (48 atoms, 24 k-points): from 56 s to 2.4 min (both of those: 6 steps) on 16 vCPUs (Intel Xeon), summing to 11 min."]}}